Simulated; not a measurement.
{"formula": "Ba(BF4)2", "space_group": "C2/m", "property": "point defect", "of": {"defect": "S on F's site", "site": ["F", "8j", 0.1153, 0.2711, 0.5345]}, "method": {"name": "r²SCAN supercell at one k-point, searched from several starting structures in PBEsol, corrected for its size, and set against HSE06's band edges", "program": "VASP 6.6.1, with our DFT code for the band edges and the permittivity, and pydefect 0.10.1 for the correction", "known_error": "Twenty-four acceptors' levels were 0.26 eV from measured ones on average, and mostly too deep; formation energies were 0.5 eV off for Schottky and Frenkel pairs, nearly all in halides, and a like calculation of neutral oxygen vacancies was 0.8 eV off."}, "notes": ["Only the nearest neighbours are listed, so longer bonds may be left out.", "The remaining notes are on the crystal's structure and ground state.", "The gap of a halide in r²SCAN is typically 25 to 35% too narrow, by our tests."], "caution": "Some of these results are doubtful; see the notes after them.", "structure": {"cell": {"a": 12.531, "b": 5.024, "c": 4.746, "beta": 111.95}, "sites": [["Ba", "2a", 0, 0, 0], ["B", "4i", 0.3481, 0, 0.2873], ["F", "4i", 0.2293, 0, 0.1421], ["F", "4i", 0.4004, 0, 0.0686], ["F", "8j", 0.1153, 0.2711, 0.5345]], "relaxed_in": "r²SCAN", "starting_structure": "a measured one from the Crystallography Open Database"}, "values": {"stable_charges": null, "transition_levels": null, "formation_energy_with_fermi_level_at_valence_band_top_eV": null, "formation_energy_with_fermi_level_in_mid_gap_eV": null}, "ground_state": {"method": "r²SCAN", "program": "our DFT code", "energy_above_hull_meV_per_atom": 0, "magnetic_order": "none"}, "notes_on_the_results": {"notes": ["Charges from +3 to −1 were calculated, in a supercell of 55 atoms whose images lie 9.5 Å apart. There, at one mean-value k-point, away from Γ, VASP relaxed 16 defect structures with PBEsol, and then, with r²SCAN, the best at each charge that the defect held. A relaxation stops, often at its first step in the second functional, once it is predicted to gain under 4 meV more in the first or 8 meV in the second, and that gain is counted. One that runs out of steps may have up to 50 meV left. The size correction (after Kumagai and Oba) uses a static permittivity of 5.1 to 7.6 by axis. Of three sites it is on the one that is lowest at a charge of −1, by 0.06 and 0.72 eV in PBEsol. Its other charges were started only there, and on another site its levels may differ.", "The band edges are HSE06's, by our DFT code, 10.6 eV apart. Aligned by the mean electrostatic potential, HSE06's valence-band top lies 1.16 eV below r²SCAN's, and its conduction-band bottom 0.30 eV above r²SCAN's, whose gap is 9.16 eV with the supercell's settings. Unless it is said below, a deep level stays put while those edges move, so its depth changes by that edge's shift.", "The defect's levels aren't settled, since at a charge of +3, +2 and +1 the whole cell rearranged. Started from the same rearrangement, the perfect supercell gains nothing that matters in PBEsol, so the rearrangement is the defect's own, and reaches too far for this cell.", "The study goes on without counting those runs of the defect, so none of the numbers below is settled. That leaves no calculated state at a charge of +3 and +2, though one there may be stable. It may lie far lower, so any formation energy below may be far too high, and any charge beyond those that were calculated is a guess. As the Fermi level rises through the gap, the defect's charge goes from +1 to 0, then −1. (+1/0) lies 3.26 eV above the valence-band top and 7.37 eV below the conduction-band bottom. (0/−1) lies 5.77 eV above the valence-band top and 4.86 eV below the conduction-band bottom. A missing state could only deepen the acceptor level.", "At a charge of −1, it has 1 B at 1.81 Å, where F had 1 B at 1.40 Å, and lies 0.4 Å off the site. At a charge of 0, with one unpaired electron and 85% of the atoms' spin on one S, it has 1 B at 1.88 Å, where F had 1 B at 1.40 Å, and lies 0.3 Å off the site. At a charge of +1, it has 1 F at 1.81 Å and 1 B at 1.92 Å, where F had 1 B at 1.40 Å, and lies 0.9 Å off the site, and 2 F atoms have moved 0.6 to 0.7 Å towards the defect's site.", "Formation energy, not settled: 2.28 eV with the Fermi level in mid-gap (−0.98 eV at the valence-band top and −2.57 eV at the conduction-band bottom), under the conditions of growth that favour the defect most, with chemical potentials, counted from the elements at 0 K, of 0.00 eV for S and −3.80 eV for F, in equilibrium with elemental S and solid BaB₂S₆ (structure by analogy). Where the energy is below zero, the defect would form until it had moved the Fermi level.", "At a charge of −1 the defect can capture a hole from the valence-band top, which frees 5.77 eV. Its luminescence isn't settled, since its levels aren't, so these numbers are only for information. The atoms then move, by 5.0 amu^½ Å in mass-weighted distance, and give 1.42 eV to phonons, so the emission peaks at 4.35 eV. Of that relaxation, 0.76 eV is the correction for the cell's size, mostly for the ions' polarisation beyond it. The motion and its forces are only those within the cell. By the forces that set off that motion, the phonons' mean energy is 73 meV, and so the Huang–Rhys factor is 19. That makes the band 0.76 eV wide at half its height in the cold, and 0.81 eV at 300 K. The two states' parabolas cross 3.3 eV up, which is the classical barrier to capture without light. Any error in HSE06's gap passes into these energies.", "At a charge of +3, +2 and +1 at least one starting structure didn't settle, or rearranged the whole cell, and is left out.", "These further numbers aren't settled. States at a charge of +3, +2 and +1 aren't counted, since the whole cell rearranged. If they are counted, then by r²SCAN's own states, at +3, +2, +1, 0 and −1, (+3/+1) lies 3.52 eV above the valence-band top, (+1/0) lies 3.68 eV above the valence-band top and the uncounted state at a charge of +2 misses being stable by 0.16 eV."]}, "run_times": {"this_property": ["Our DFT code, r²SCAN single point (11 atoms, 64 k-points): 7 s on 4 vCPUs (AMD EPYC).", "Our DFT code, HSE06 single point with band energies (11 atoms, 32 k-points, bands at 1 k-point): 20 s on 16 vCPUs (AMD EPYC).", "Our DFT code, r²SCAN single point with band energies (11 atoms, 147 k-points, bands at 4 k-points): 12 s on 4 vCPUs (AMD EPYC).", "Our DFT code, r²SCAN DFPT Γ-point phonons, permittivity and Born charges with their ground state (11 atoms, 64 k-points, further k-points of its own for the field's response): 14 s on 16 vCPUs (AMD EPYC).", "pydefect, finite-size charge corrections, 21 runs: 2 to 3 s each on 4 vCPUs, summing to 45 s.", "Its runs, timed or not, include those on the perfect crystal, and any on an element, but not those behind its hull of competing phases."]}}